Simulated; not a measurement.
{"series": "Guests put into the same voids of amorphous Ta₃₉Al₁₄N₄₇, in which only the guest changes", "guest": "Be", "host": "amorphous Ta₃₉Al₁₄N₄₇", "what": "One extra Be atom, put in turn into each cell's roomiest void and the roomiest that lies 4.5 Å or more from that, and the lowest way that was found out of the place in which it comes to rest. That can be the site of a host atom, which it has pushed away. These are single hops, often uphill or with neighbours moving too, and not a path across the film.", "method": "Plane-wave PAW DFT in our DFT code, in neutral cells at the host's own lattice, with a Gaussian smearing of 0.1 eV and no vibrational terms. r²SCAN relaxed the atoms to about 0.025 eV/Å, and ran climbing-image elastic bands to 0.06, at the one k-point (¼, ¼, ¼) and without the program's default test that a top has only one unstable direction. Its energies are single points with a search for lower electronic states, on a shifted 2×2×2 mesh, with a smooth cutoff centred on 510 eV, and are extrapolated to no smearing. PBEsol and RPBE have the same structures, scaled to the host's volume in that functional, with no relaxation or search of their own, so a very low barrier can come out negative. They start from r²SCAN's state, or for a foreign guest from V to Ni afresh, with a moment on it.", "search": "The learned potential PET-MAD-S 1.6 let the guest fall, up to six times, to any lower state that it found within 2 Å or behind a barrier under 0.3 eV. It then pulled it in up to 16 directions until it rested in a well 2 Å or more away, and relaxed up to six of those paths. r²SCAN ran up to four of the lowest. From r²SCAN's start, another learned potential then made bands to up to 32 points around the guest, and r²SCAN ran up to three of the lowest. Where r²SCAN met a lower start, both searches proposed again from there, for up to six rounds in all. r²SCAN's lowest band from the last start that moves the guest 1.8 Å or more is given, with any that ends in a well preferred. In 1 of the voids a like guest's result pointed to a much lower path or site, so its path, or its whole structure with this guest in its place, was tried too, with more rounds from any lower start. ", "definitions": "The solution energy is the cell's with the guest, less the host's and that of an atom of the guest's element. Where the host relaxed to a lower state once the guest was taken out, that state is the reference (host_settled_by_eV). The barrier is the path's top over its start, and the top over the element is the sum of those two. Any settling of the glass along the path counts in its top and end. An element's reference is its crystal, relaxed in each functional: hexagonal close-packed Be. A rate is (kT/h) exp(−barrier/kT), with that prefactor assumed, for a guest that is already at the start. It ignores the hop back, and so is no rate of diffusion. Neighbours lie within 0.45 Å of the sum of the two covalent radii. Charges and volumes are Bader's, and are null where the program warned of unstable basins at or beside the guest, and for Be, whose charges proved erratic. Moments are Hirshfeld's, and in a host that is otherwise no magnet a small one on the cell alone may be an artefact. atoms_near lists those within 3.6 Å of the guest, by their x, y and z from it in Å. band is at the one k-point, and gives each image's distance of the guest from its start in Å, and its energy in eV. Of the other bands, an unfinished one was usually stopped as too high, so its top is no saddle, and one to no well ends under 0.05 eV below its top. band's_warnings are the program's own codes. estimated_change_at_a_relaxed_volume_eV comes from the pressures and the bulk modulus, and isn't included in any value.", "lab_check": "This missed its check. It rests on three loose measurements of Cu's activation energy, with a mark of 25% on average. The last probably includes the energy of solution, and our mean top over the element is 58% under it. We found no value that we could use for amorphous Ta–N, Ta–Si–N, Ti–Si–N, W–N or a carbide. In 32 scored cases in metallic glasses the same barrier was on average 53% off, and too low in all. So these single hops' barriers and rates shouldn't be taken for those of long-range diffusion. No solution energy was checked.", "known_errors": "Sites differ, so in nitrides and carbides a case's mean solution energy has a standard error of about 0.24 eV (34% of its typical size), and its mean barrier one of 0.23 eV (18%). In other hosts those are 0.16 eV (26%) and 0.18 eV (16%). A missed path leaves a barrier too high, and a missed site leaves a solution energy too high and usually its barrier too low. A settling of the glass that no run exposed counts as binding, and leaves a solution energy too low. The later rounds of the search lowered the first round's top by over 0.1 eV in 161 of 791 voids. In 5% of hops the motion across the top is chiefly the host's, so the barrier of the guest's own step may differ. In 15 cases, a search twice as hard from another seed moved 90 solution energies by a mean of 0.24 eV (31% of their mean size): 22 down and 14 up by over 0.1 eV, and at worst by 2.0. It moved 88 barriers by a mean of 0.29 eV (22% of their mean size): 22 down and 24 up by over 0.1 eV, and at worst by 2.5. It moved those 15 cases' mean barriers by a mean of 0.16 eV (12% of their mean size). Going from the one k-point to the mesh moved 1309 barriers of voids and vacancies by a mean of 0.05 eV (5% of their mean size), and a 3×3×3 mesh then moved 16 voids' barriers by a mean of 0.02 eV (1% of their mean size). VASP's r²SCAN, on the same structures, differed from 23 barriers by a mean of 0.005 eV (0.5% of their mean size). The test of a top's order left 13 voids' barriers unchanged, 12 of them in metallic glasses. Three more, in trial cells of nitrides, gave no comparison, as the repeat found a lower start. No larger cell was tried.", "the_host": {"cells": "3 periodic cells with no surface, chosen from four or five for a low energy and no strong Bragg peak, though so small a cell can be partly ordered or demixed. Learned potentials quenched them from the melt (NEP89, under 1 GPa, at about 500 and 600 K/ps; PET-MAD-S 1.6 at about 200 K/ps), with springs to keep hot anions from pairing. The learned PET-MAD-S 1.6 annealed each briefly and kept whichever of 430 or more local disturbances, swaps of unlike atoms among them, lowered it, and r²SCAN relaxed it to about zero stress. Such a glass can still settle further, and a deposited film can be more porous, less pure or crystalline.", "atoms_in_a_cell": {"Al": 16, "N": 52, "Ta": 44}, "in_r²SCAN_without_spin": {"density_g_cm3": 11.05, "one_cell's_rough_bulk_modulus_GPa": 220, "states_at_the_Fermi_level_per_eV_and_atom": 0.23}}, "over_the_voids": {"solution_energy_eV": {"count": 6, "mean": {"r²SCAN": 0.28, "PBEsol": 0.17, "RPBE": 0.33}, "r²SCAN's_range": [-0.39, 0.76], "r²SCAN's_standard_error": 0.18, "methods'_agreement_beyond_0.05_eV": {"on_each_member's_sign": {"agree": 5, "disagree": 1}, "on_each_pair's_order": {"agree": 14, "disagree": 0, "too_close_to_tell": 1}}}, "barrier_eV": {"count": 6, "mean": {"r²SCAN": 1.14, "PBEsol": 1.07, "RPBE": 1.03}, "r²SCAN's_range": [0.72, 1.9], "r²SCAN's_standard_error": 0.2, "methods'_agreement_beyond_0.05_eV": {"on_each_member's_sign": {"agree": 6, "disagree": 0}, "on_each_pair's_order": {"agree": 11, "disagree": 3, "too_close_to_tell": 1}}}, "top_over_the_element_eV": {"count": 6, "mean": {"r²SCAN": 1.42, "PBEsol": 1.24, "RPBE": 1.36}, "r²SCAN's_range": [0.96, 1.88], "r²SCAN's_standard_error": 0.12, "methods'_agreement_beyond_0.05_eV": {"on_each_member's_sign": {"agree": 6, "disagree": 0}, "on_each_pair's_order": {"agree": 10, "disagree": 1, "too_close_to_tell": 4}}}}, "voids": [{"cell": 1, "solution_energy_eV": {"r²SCAN": 0.76, "PBEsol": 0.51, "RPBE": 0.85}, "barrier_eV": {"r²SCAN": 0.72, "PBEsol": 1.0, "RPBE": 0.52}, "top_over_the_element_eV": {"r²SCAN": 1.48, "PBEsol": 1.51, "RPBE": 1.37}, "end_over_start_eV": {"r²SCAN": 0.28, "PBEsol": 0.55, "RPBE": 0.08}, "log10_of_the_hop's_rate_per_s": {"100 °C": {"r²SCAN": 3.2, "PBEsol": -0.6, "RPBE": 5.8, "spread": 6.4}, "400 °C": {"r²SCAN": 7.8, "PBEsol": 5.6, "RPBE": 9.2, "spread": 3.6}}, "in_r²SCAN": {"start's_distance_from_the_void_Å": 0.8, "at_the_start": {"neighbours": {"Al": {"count": 1, "shortest_Å": 2.41, "mean_Å": 2.41}, "N": {"count": 3, "shortest_Å": 1.65, "mean_Å": 1.66}, "Ta": {"count": 4, "shortest_Å": 2.64, "mean_Å": 2.85}}, "charge_e": null, "moment_μB": 0.0, "atoms_near": "N 1.05 -1.27 0.11; N -0.81 0.93 1.11; N -0.55 0.28 -1.56; Al -1.85 1.37 -0.73; Ta -0.02 -1.87 -1.87; Ta -0.29 -2.65 0.93; N 2.55 0.80 -1.20; N -1.66 -2.36 -0.54; Ta 0.98 1.27 -2.48; Al 2.58 -1.11 -0.97; Ta 0.34 0.19 2.96; Al 2.71 1.38 0.55; N 1.60 1.69 2.08; Ta 0.12 2.88 1.37; Ta -2.67 0.31 1.73; N 0.81 3.09 -0.48; N 0.49 -1.87 2.74; Ta 2.45 -1.70 1.84"}, "host_atoms_displaced_over_1_Å_at_the_start": {}, "rise_in_the_cell's_pressure_on_insertion_GPa": 0.0, "estimated_change_at_a_relaxed_volume_eV": {"solution_energy": 0.0, "barrier": -0.06}, "at_the_top": {"neighbours": {"Al": {"count": 2, "shortest_Å": 2.53, "mean_Å": 2.56}, "N": {"count": 2, "shortest_Å": 1.58, "mean_Å": 1.58}, "Ta": {"count": 2, "shortest_Å": 2.63, "mean_Å": 2.72}}, "charge_e": null, "moment_μB": 0.0, "atoms_near": "N 1.58 -0.01 -0.12; N -1.37 -0.35 -0.71; N 0.25 -2.27 0.99; N -0.18 2.40 0.74; Al 1.86 0.59 1.60; Al 1.75 -1.91 -0.01; Ta -0.57 0.62 -2.49; Al -2.55 0.51 0.44; Ta -0.88 -2.51 -0.90; N -1.79 0.27 2.21; N 0.36 -1.38 -2.54; N -1.27 2.26 -1.90; N 0.77 0.89 3.14; Al 3.22 -0.06 -1.08; Ta -0.80 2.11 2.59; Al -1.53 3.10 -0.32; Al 1.53 3.13 0.41"}, "moving_most_across_the_top": "the guest", "at_the_end": {"neighbours": {"Al": {"count": 2, "shortest_Å": 2.3, "mean_Å": 2.36}, "N": {"count": 3, "shortest_Å": 1.65, "mean_Å": 1.79}, "Ta": {"count": 3, "shortest_Å": 2.55, "mean_Å": 2.65}}, "charge_e": null, "moment_μB": 0.0}, "jump_Å": 4.13, "neighbours_left_behind": 7, "other_atoms_that_moved_over_1_Å": [], "band": [[0.0, 0.0], [0.1, 0.44], [0.3, 0.61], [1.1, 0.46], [1.5, 0.81], [2.0, 0.36], [2.4, 0.67], [3.2, 0.6], [3.5, 0.75], [3.7, 0.61], [4.1, 0.38]], "band's_warnings": ["neb_end_point"], "other_bands'_tops_eV": ["0.81", "0.97", "1.04", "0.98 (unfinished)", "1.67 (unfinished)"], "moved_with_spin": false, "rise_in_the_cell's_pressure_from_start_to_top_GPa": 1.97}}, {"cell": 1, "solution_energy_eV": {"r²SCAN": 0.3, "PBEsol": 0.17, "RPBE": 0.32}, "barrier_eV": {"r²SCAN": 1.58, "PBEsol": 1.41, "RPBE": 1.51}, "top_over_the_element_eV": {"r²SCAN": 1.88, "PBEsol": 1.59, "RPBE": 1.83}, "end_over_start_eV": {"r²SCAN": 0.49, "PBEsol": 0.43, "RPBE": 0.46}, "log10_of_the_hop's_rate_per_s": {"100 °C": {"r²SCAN": -8.5, "PBEsol": -6.2, "RPBE": -7.6, "spread": 2.3}, "400 °C": {"r²SCAN": 1.3, "PBEsol": 2.6, "RPBE": 1.8, "spread": 1.3}}, "in_r²SCAN": {"start's_distance_from_the_void_Å": 0.4, "at_the_start": {"neighbours": {"Al": {"count": 2, "shortest_Å": 2.51, "mean_Å": 2.56}, "N": {"count": 3, "shortest_Å": 1.69, "mean_Å": 1.7}, "Ta": {"count": 3, "shortest_Å": 2.61, "mean_Å": 2.7}}, "charge_e": null, "moment_μB": 0.0, "atoms_near": "N 0.36 1.22 -1.11; N -0.71 -1.50 -0.38; N -0.32 0.48 1.62; N 2.02 -0.77 0.14; Al 1.09 -2.17 -0.64; Ta 2.18 1.42 -0.11; Al -1.90 -0.68 -1.66; Ta -1.38 -1.31 1.93; Ta 1.52 -0.41 2.28; Al -1.07 2.43 -0.94; N -2.39 1.15 -1.41; Al -0.08 0.93 -2.96; Ta -0.16 2.61 1.95; N -3.04 -0.27 1.18; N 0.50 -2.41 2.17; N -1.89 2.67 0.86; Al -3.14 1.35 0.33; N -1.07 -0.66 -3.29; Al -1.62 -3.16 -0.45; N 2.99 0.96 1.76"}, "host_atoms_displaced_over_1_Å_at_the_start": {}, "rise_in_the_cell's_pressure_on_insertion_GPa": 0.94, "estimated_change_at_a_relaxed_volume_eV": {"solution_energy": -0.01, "barrier": 0.01}, "at_the_top": {"neighbours": {"Al": {"count": 3, "shortest_Å": 2.22, "mean_Å": 2.46}, "N": {"count": 3, "shortest_Å": 1.58, "mean_Å": 1.76}, "Ta": {"count": 2, "shortest_Å": 2.37, "mean_Å": 2.63}}, "charge_e": null, "moment_μB": 0.0, "atoms_near": "N 1.01 -0.07 1.21; N -1.50 -0.63 0.41; N -0.27 2.00 0.22; Al -1.91 1.09 -0.28; N 0.58 -1.98 -0.96; N -0.90 0.74 -2.05; Ta 0.02 -1.93 1.38; Al 0.45 2.00 -1.55; Al -0.53 -1.17 -2.26; Ta 1.35 2.10 1.47; N 1.99 1.24 -2.28; Ta 0.43 0.05 3.28; Ta 2.89 -0.80 1.62; Ta -2.55 -0.34 2.37; Ta -2.77 -2.21 -0.19"}, "moving_most_across_the_top": "the guest", "at_the_end": {"neighbours": {"Al": {"count": 1, "shortest_Å": 2.17, "mean_Å": 2.17}, "N": {"count": 3, "shortest_Å": 1.64, "mean_Å": 1.67}, "Ta": {"count": 5, "shortest_Å": 2.48, "mean_Å": 2.53}}, "charge_e": null, "moment_μB": 0.0}, "jump_Å": 2.73, "neighbours_left_behind": 6, "other_atoms_that_moved_over_1_Å": [], "band": [[0.0, 0.0], [0.1, 0.21], [0.2, 0.68], [0.7, 1.27], [1.3, 1.22], [1.5, 1.64], [1.9, 1.34], [2.4, 0.76], [2.7, 0.6], [2.7, 0.57]], "other_bands'_tops_eV": ["1.64", "1.65", "1.67", "1.70", "1.70"], "moved_with_spin": false, "rise_in_the_cell's_pressure_from_start_to_top_GPa": -0.4}}, {"cell": 2, "solution_energy_eV": {"r²SCAN": -0.06, "PBEsol": 0.11, "RPBE": -0.13}, "barrier_eV": {"r²SCAN": 1.02, "PBEsol": 0.93, "RPBE": 0.97}, "top_over_the_element_eV": {"r²SCAN": 0.96, "PBEsol": 1.04, "RPBE": 0.85}, "end_over_start_eV": {"r²SCAN": 0.88, "PBEsol": 0.62, "RPBE": 0.78}, "log10_of_the_hop's_rate_per_s": {"100 °C": {"r²SCAN": -0.9, "PBEsol": 0.4, "RPBE": -0.2, "spread": 1.3}, "400 °C": {"r²SCAN": 5.5, "PBEsol": 6.2, "RPBE": 5.9, "spread": 0.7}}, "in_r²SCAN": {"start's_distance_from_the_void_Å": 2.1, "at_the_start": {"neighbours": {"Al": {"count": 1, "shortest_Å": 2.51, "mean_Å": 2.51}, "N": {"count": 2, "shortest_Å": 1.65, "mean_Å": 1.66}, "Ta": {"count": 4, "shortest_Å": 2.53, "mean_Å": 2.7}}, "charge_e": null, "moment_μB": 0.0, "atoms_near": "N 0.28 -1.53 0.54; N -1.44 0.69 0.49; Al 0.86 -0.26 -2.35; Ta -1.83 0.25 -1.74; Ta 1.96 -0.63 1.59; Ta -0.48 -2.30 -1.19; Al -1.25 2.49 -0.06; Ta -2.57 -1.04 1.15; N -2.36 -1.69 -0.94; N -1.03 2.37 -1.94; Ta 1.13 2.60 -1.61; N 2.97 -1.55 0.08; N 0.41 3.32 0.44; N 1.89 1.28 2.59; N 0.84 -1.52 2.99; Ta 3.27 0.35 -1.18; Ta 2.49 2.32 0.79"}, "host_atoms_displaced_over_1_Å_at_the_start": {"N": 4}, "rise_in_the_cell's_pressure_on_insertion_GPa": 2.02, "estimated_change_at_a_relaxed_volume_eV": {"solution_energy": -0.05, "barrier": 0.03}, "at_the_top": {"neighbours": {"N": {"count": 1, "shortest_Å": 1.7, "mean_Å": 1.7}, "Ta": {"count": 4, "shortest_Å": 2.47, "mean_Å": 2.63}}, "charge_e": null, "moment_μB": 0.0, "atoms_near": "N -1.68 -0.21 0.18; N 0.34 2.32 0.07; Ta 1.57 -1.62 1.01; Ta -1.70 -0.67 -1.87; N -0.01 -2.61 0.32; Al -1.55 2.05 -0.60; Ta 1.09 1.53 -1.93; Ta 2.51 1.04 0.43; N -1.04 1.36 -2.31; Al 0.96 -1.29 -2.46; N 2.08 0.12 2.33; Ta -2.30 0.17 2.12; N -2.12 2.20 1.21; Ta -2.36 -2.19 0.85; Al -0.52 2.99 1.66; N -0.71 -0.39 3.49"}, "moving_most_across_the_top": "the guest", "at_the_end": {"neighbours": {"Al": {"count": 2, "shortest_Å": 2.39, "mean_Å": 2.39}, "N": {"count": 3, "shortest_Å": 1.69, "mean_Å": 1.73}, "Ta": {"count": 3, "shortest_Å": 2.68, "mean_Å": 2.75}}, "charge_e": null, "moment_μB": 0.0}, "jump_Å": 2.27, "neighbours_left_behind": 5, "other_atoms_that_moved_over_1_Å": ["Al 1.6"], "band": [[0.0, 0.0], [0.3, 0.37], [0.5, 0.39], [0.5, 0.62], [1.1, 1.06], [1.5, 0.94], [1.6, 0.85], [1.8, 0.89], [2.3, 0.81]], "other_bands'_tops_eV": ["1.44", "1.53", "2.65", "1.53 (unfinished)", "1.88 (unfinished)", "2.20 (unfinished)"], "moved_with_spin": false, "rise_in_the_cell's_pressure_from_start_to_top_GPa": -0.58}}, {"cell": 2, "solution_energy_eV": {"r²SCAN": -0.39, "PBEsol": -0.5, "RPBE": -0.22}, "barrier_eV": {"r²SCAN": 1.9, "PBEsol": 1.78, "RPBE": 1.79}, "top_over_the_element_eV": {"r²SCAN": 1.51, "PBEsol": 1.29, "RPBE": 1.57}, "end_over_start_eV": {"r²SCAN": 1.49, "PBEsol": 1.46, "RPBE": 1.42}, "log10_of_the_hop's_rate_per_s": {"100 °C": {"r²SCAN": -12.8, "PBEsol": -11.2, "RPBE": -11.3, "spread": 1.6}, "400 °C": {"r²SCAN": -1.1, "PBEsol": -0.2, "RPBE": -0.2, "spread": 0.9}}, "in_r²SCAN": {"start's_distance_from_the_void_Å": 2.5, "at_the_start": {"neighbours": {"Al": {"count": 1, "shortest_Å": 2.46, "mean_Å": 2.46}, "N": {"count": 4, "shortest_Å": 1.64, "mean_Å": 1.72}, "Ta": {"count": 5, "shortest_Å": 2.61, "mean_Å": 2.71}}, "charge_e": null, "moment_μB": 0.0, "atoms_near": "N 1.41 -0.29 0.79; N 0.07 -0.58 -1.58; N -1.38 -0.81 0.70; N -0.03 1.81 -0.15; Al -1.74 -1.17 -1.29; Ta 0.23 -0.83 2.46; Ta 2.05 1.67 0.15; Ta 2.24 -0.87 -1.29; Ta -2.44 1.08 0.70; N -1.05 0.88 2.40; Ta 0.02 1.55 -2.31; N 2.18 1.30 -1.84; N -3.01 0.23 -1.29; Ta -0.18 2.81 1.86; Ta -1.80 -2.86 1.16"}, "host_atoms_displaced_over_1_Å_at_the_start": {}, "rise_in_the_cell's_pressure_on_insertion_GPa": -0.01, "estimated_change_at_a_relaxed_volume_eV": {"solution_energy": 0.0, "barrier": 0.0}, "at_the_top": {"neighbours": {"N": {"count": 2, "shortest_Å": 1.62, "mean_Å": 1.68}, "Ta": {"count": 4, "shortest_Å": 2.39, "mean_Å": 2.69}}, "charge_e": null, "moment_μB": 0.0, "atoms_near": "N 0.70 1.45 0.21; N -0.59 -1.03 1.26; N 2.10 -0.59 -0.41; N -2.19 0.90 0.25; Ta -0.49 1.14 2.05; N -0.57 0.97 -2.18; Ta 1.51 0.86 -1.90; Al 1.54 -2.39 -0.18; Ta -2.55 -1.16 0.54; Al -2.32 0.66 -1.66; Ta 2.64 0.90 0.96; N 1.49 0.43 2.61; N -0.17 -3.04 -0.64; N -2.60 -1.16 -1.50; Ta 0.83 -1.55 3.01; Al -1.34 -2.49 -2.11"}, "moving_most_across_the_top": "the guest", "at_the_end": {"neighbours": {"Al": {"count": 1, "shortest_Å": 2.52, "mean_Å": 2.52}, "N": {"count": 3, "shortest_Å": 1.64, "mean_Å": 1.68}, "Ta": {"count": 3, "shortest_Å": 2.46, "mean_Å": 2.53}}, "charge_e": null, "moment_μB": 0.0}, "jump_Å": 2.48, "neighbours_left_behind": 7, "other_atoms_that_moved_over_1_Å": [], "band": [[0.0, 0.0], [0.4, 0.13], [1.0, 0.63], [1.5, 1.43], [2.0, 2.02], [2.2, 1.76], [2.5, 1.59]], "other_bands'_tops_eV": ["2.02", "2.10", "2.11", "2.36 (unfinished)", "2.36 (unfinished)"], "moved_with_spin": false, "rise_in_the_cell's_pressure_from_start_to_top_GPa": 0.09}}, {"cell": 3, "solution_energy_eV": {"r²SCAN": 0.36, "PBEsol": 0.36, "RPBE": 0.51}, "barrier_eV": {"r²SCAN": 0.92, "PBEsol": 0.66, "RPBE": 0.72}, "top_over_the_element_eV": {"r²SCAN": 1.28, "PBEsol": 1.01, "RPBE": 1.23}, "end_over_start_eV": {"r²SCAN": 0.04, "PBEsol": -0.09, "RPBE": -0.06}, "log10_of_the_hop's_rate_per_s": {"100 °C": {"r²SCAN": 0.5, "PBEsol": 4.0, "RPBE": 3.2, "spread": 3.5}, "400 °C": {"r²SCAN": 6.3, "PBEsol": 8.2, "RPBE": 7.7, "spread": 1.9}}, "in_r²SCAN": {"start's_distance_from_the_void_Å": 0.7, "at_the_start": {"neighbours": {"N": {"count": 3, "shortest_Å": 1.62, "mean_Å": 1.67}, "Ta": {"count": 5, "shortest_Å": 2.43, "mean_Å": 2.81}}, "charge_e": null, "moment_μB": 0.0, "atoms_near": "N -0.22 -1.35 0.87; N 0.74 1.18 0.88; N 0.18 0.48 -1.68; Ta 2.11 0.80 -0.90; Ta 1.58 -0.71 1.97; Al -0.39 -2.70 -0.40; N -1.97 1.79 -0.85; Ta -0.02 2.59 -1.07; Ta -1.39 -1.07 2.52; Ta -1.68 0.51 -2.55; N -0.93 -2.14 -2.24; Ta -3.25 0.61 0.11; Ta -0.54 1.94 2.68; Ta 0.74 -1.11 -3.09; Ta 2.82 -1.66 -1.02; N -3.04 -0.66 -1.44; N -2.43 1.88 1.65; N 0.12 0.08 3.57"}, "host_atoms_displaced_over_1_Å_at_the_start": {}, "rise_in_the_cell's_pressure_on_insertion_GPa": 0.45, "estimated_change_at_a_relaxed_volume_eV": {"solution_energy": 0.0, "barrier": 0.0}, "at_the_top": {"neighbours": {"Al": {"count": 1, "shortest_Å": 2.22, "mean_Å": 2.22}, "N": {"count": 1, "shortest_Å": 1.6, "mean_Å": 1.6}, "Ta": {"count": 4, "shortest_Å": 2.4, "mean_Å": 2.52}}, "charge_e": null, "moment_μB": 0.0, "atoms_near": "N -0.78 -0.64 1.24; Al -1.28 -1.82 -0.13; Ta 0.76 0.61 2.20; Ta 2.12 -0.49 -1.05; Ta 1.23 1.95 -0.73; N -0.60 1.74 -1.75; N -0.07 2.32 1.07; N -1.70 -1.08 -1.98; Ta -0.11 0.02 -2.83; Ta -2.13 0.05 2.70; N -0.56 -3.37 -0.80; Ta 1.58 -3.07 -0.97; Ta 0.32 -2.27 2.77"}, "moving_most_across_the_top": "the guest", "at_the_end": {"neighbours": {"Al": {"count": 1, "shortest_Å": 2.32, "mean_Å": 2.32}, "N": {"count": 2, "shortest_Å": 1.67, "mean_Å": 1.72}, "Ta": {"count": 5, "shortest_Å": 2.37, "mean_Å": 2.42}}, "charge_e": null, "moment_μB": 0.0}, "jump_Å": 3.24, "neighbours_left_behind": 6, "other_atoms_that_moved_over_1_Å": [], "band": [[0.0, 0.0], [0.2, 0.13], [0.6, 0.38], [1.0, 0.74], [1.5, 0.92], [2.0, 0.69], [2.5, 0.24], [3.0, 0.12], [3.2, 0.06], [3.2, 0.0]], "other_bands'_tops_eV": ["0.92", "1.11", "1.10 (unfinished)", "1.11 (unfinished)"], "moved_with_spin": false, "rise_in_the_cell's_pressure_from_start_to_top_GPa": 0.09}}, {"cell": 3, "solution_energy_eV": {"r²SCAN": 0.7, "PBEsol": 0.38, "RPBE": 0.67}, "barrier_eV": {"r²SCAN": 0.72, "PBEsol": 0.62, "RPBE": 0.67}, "top_over_the_element_eV": {"r²SCAN": 1.42, "PBEsol": 1.0, "RPBE": 1.33}, "end_over_start_eV": {"r²SCAN": 0.11, "PBEsol": 0.27, "RPBE": 0.16}, "log10_of_the_hop's_rate_per_s": {"100 °C": {"r²SCAN": 3.2, "PBEsol": 4.5, "RPBE": 3.9, "spread": 1.3}, "400 °C": {"r²SCAN": 7.8, "PBEsol": 8.5, "RPBE": 8.1, "spread": 0.7}}, "in_r²SCAN": {"start's_distance_from_the_void_Å": 0.7, "at_the_start": {"neighbours": {"Al": {"count": 1, "shortest_Å": 2.38, "mean_Å": 2.38}, "N": {"count": 3, "shortest_Å": 1.66, "mean_Å": 1.71}, "Ta": {"count": 4, "shortest_Å": 2.57, "mean_Å": 2.67}}, "charge_e": null, "moment_μB": 0.0, "atoms_near": "N 0.34 -0.71 1.45; N 0.03 -0.42 -1.68; N -1.19 1.26 0.09; Al -1.76 0.32 -1.57; Ta 2.22 0.38 1.24; Ta 0.43 2.23 -1.22; Ta 2.15 -0.20 -1.72; Ta -0.17 2.07 1.83; N 2.56 -1.33 -0.07; Ta 1.53 -2.44 1.41; Al -2.69 0.93 1.49; Ta -1.36 -1.54 2.50; N -1.40 0.82 2.91; N -2.77 -1.24 -1.47; N -2.98 -0.87 1.45; N 3.22 1.27 -0.37; Al -1.71 -2.92 -1.04"}, "host_atoms_displaced_over_1_Å_at_the_start": {}, "rise_in_the_cell's_pressure_on_insertion_GPa": 0.33, "estimated_change_at_a_relaxed_volume_eV": {"solution_energy": 0.0, "barrier": 0.0}, "at_the_top": {"neighbours": {"N": {"count": 2, "shortest_Å": 1.69, "mean_Å": 1.75}, "Ta": {"count": 5, "shortest_Å": 2.49, "mean_Å": 2.71}}, "charge_e": null, "moment_μB": 0.0, "atoms_near": "N -0.38 1.16 -1.16; N 1.75 0.06 0.45; N -0.13 0.63 2.20; Ta 1.78 1.22 -1.25; Ta 1.02 -1.13 2.05; Ta -0.49 -0.84 -2.41; Al -2.23 -1.54 -0.40; Ta 2.22 -1.76 -0.56; Al -2.24 1.67 -0.83; Al -0.08 -2.94 0.18; Ta 1.67 1.73 1.85; N -0.97 -1.85 2.34; N -1.78 2.73 0.71; N -3.25 0.12 -0.87; Ta -0.14 3.46 -0.69"}, "moving_most_across_the_top": "N, 2.3 Å from the guest", "at_the_end": {"neighbours": {"Al": {"count": 2, "shortest_Å": 2.4, "mean_Å": 2.42}, "N": {"count": 1, "shortest_Å": 1.69, "mean_Å": 1.69}, "Ta": {"count": 4, "shortest_Å": 2.36, "mean_Å": 2.49}}, "charge_e": null, "moment_μB": 0.0}, "jump_Å": 2.37, "neighbours_left_behind": 7, "other_atoms_that_moved_over_1_Å": [], "band": [[0.0, 0.0], [0.4, 0.38], [1.0, 0.55], [1.3, 0.47], [1.6, 0.73], [1.8, 0.44], [1.9, 0.13], [2.1, 0.16], [2.4, 0.17]], "band's_warnings": ["neb_end_point"], "other_bands'_tops_eV": ["0.73", "0.90 (unfinished)", "0.97 (unfinished)", "0.99 (unfinished)", "1.25 (unfinished)"], "moved_with_spin": false, "rise_in_the_cell's_pressure_from_start_to_top_GPa": -0.06}}], "run_times": ["a search for paths on the learned potential PET-MAD-S 1.6 (113 atoms): 2,906 s on 16 vCPUs (AMD EPYC).", "r²SCAN relaxations and elastic bands in our DFT code, for a guest in a void, 15 runs (113 atoms): 60 to 117 s each on one H100.", "searches for saddles and their ends with a learned potential, and not DFT, 7 runs (113 atoms): 88 to 193 s each on one shared H100.", "searches for lower electronic states, and single points in r²SCAN, PBEsol and RPBE, in our DFT code, 6 runs (113 atoms): 109 to 118 s each on one H100.", "a search for paths on the learned potential PET-MAD-S 1.6 (113 atoms): 3,058 s on 4 vCPUs (AMD EPYC 9755).", "r²SCAN relaxation of an element's crystal in our DFT code (2 atoms): 7 s on 8 vCPUs (AMD EPYC).", "PBEsol relaxation of an element's crystal in our DFT code (2 atoms): 6 s on 8 vCPUs (AMD EPYC).", "RPBE relaxation of an element's crystal in our DFT code (2 atoms): 6 s on 8 vCPUs (AMD EPYC).", "searches for lower electronic states, and single points in r²SCAN, PBEsol and RPBE, in our DFT code, 3 runs (112 atoms): 40 to 44 s each on one H200."]}